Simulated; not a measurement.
{"formula": "Sr2Ca6PtAg", "space_group": "Fm-3m", "property": "magnetic moments under pressure", "method": {"name": "r²SCAN, from cells of slightly less and more volume with the shape and atoms relaxed, at 0 K", "program": "dft", "known_error": "In our tests of r²SCAN on three strongly magnetic metals, the net moment's fall with pressure was within 12% of the measured one in two of them, but three times too small in YFe₂, and in 29 crystals whose d ln m/d ln V was 1 or more, another meta-GGA found no magnetic order in half, and typically differed by a factor of two in the rest."}, "notes": ["The values leave out spin–orbit coupling.", "The remaining notes are on the crystal's structure and ground state.", "r²SCAN can give a metal moments that are too large, or that the real one lacks, and can choose the wrong order."], "values": {"log_moment_slope_with_log_volume": -0.26, "hydrostatic_bulk_modulus_GPa": 23.7}, "structure": {"cell": {"a": 11.66}, "sites": [["Sr", "8c", 0.25, 0.25, 0.25], ["Ca", "24e", 0.2422, 0, 0], ["Pt", "4a", 0, 0, 0], ["Ag", "4b", 0.5, 0.5, 0.5]], "relaxed_in": "r²SCAN", "starting_structure": "a calculated one from the Alexandria database"}, "ground_state": {"method": "r²SCAN", "program": "dft", "energy_above_hull_meV_per_atom": 37, "magnetic_order": "ferromagnetic"}, "notes_on_the_results": {"notes": ["With 2% less and more volume (steps of 0.02 in ln V), and the shape and atoms relaxed, in the same magnetic order, the pressure changes by +0.49 and −0.45 GPa, which is a bulk modulus of 23.7 GPa.", "The integral of the spin density's size, which is 0.27 μB per atom, changes by +0.45% when squeezed and by −0.60% when stretched, so d ln m/d ln V is −0.26. The net moment changes by +0.002 and −0.003 μB per formula unit."]}, "run_times": {"this_property": ["r²SCAN relaxation in a fixed cell, 3 runs (10 atoms, 6×6×6 k-mesh, spin-polarised): from 15 s (3 steps) to 33 s (2 steps) on 16 vCPUs, summing to 70 s."]}}